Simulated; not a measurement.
{"film": "amorphous In–Ga–Zn oxide (In:Ga:Zn = 2:3:1)", "defect": "one added H", "series": "Added H atoms in amorphous In–Ga–Zn oxide (In:Ga:Zn = 2:3:1), from site to site", "method": "Plane-wave PAW DFT in our DFT code, at the one k-point (¼, ¼, ¼) and at the film's own fixed lattice. r²SCAN found the structures, with the middle of a smooth cutoff at 330 eV in the searches and then at 540 eV. HSE06, DD-PBE0 and HISS are single points at those structures, at 510 eV. DD-PBE0 has 1/ε∞ = 0.282 of exact exchange, by the film's calculated ε∞, and HISS is a double range-separated hybrid. An even number of electrons was relaxed without spin, and then tested for a lower magnetic state in r²SCAN, but in the hybrids only at saddles with a narrow gap. \"HSE06, relaxed\" is no single point, but has each structure converged again in HSE06. At each charge DFT relaxed starting structures about the site, and for a full shell that stayed there a learned potential proposed more. The lowest form at the site was taken, which needn't be the lowest in the cell. Where hops were searched, it then settled, step by step, into any lower minimum that it reaches with its electrons kept, either over less than 0.2 eV or, if that minimum is no hop away, by a way no higher than its lowest hop. Values are for the settled form unless they say otherwise. H was searched throughout one sphere, of radius 3.5 Å about an O, so its forms lie at different places. At +1 it's a hydroxyl. At −1 it was searched as H⁻ on metal, and separately as a hydroxyl beside two electrons that metals trap within 4.2 Å of the H, and a level takes the lower of those in each method unless it says otherwise. That second search mostly began by drawing two metals together as the O between them made way. It had no learned potential, hops or settling, so how fast its form arises is unknown, and charge 0 wasn't started from it. A formation energy has the Fermi level at the conduction edge, counts O from ½O₂ and H from ½H₂ at rest, and has Kumagai and Oba's correction for a charge's images. A level (q/q′) is the Fermi level at which those charges tie. Levels are counted from the same method's conduction edge in the perfect cell, with its atoms at rest, so a negative one is in the gap and a positive one in the band. That edge is at Γ, from a 2×2×2 mesh. Electrons that spread over more than a quarter of the atoms are the band's, and give no value. Atoms' shares and charges, lengths and harmonic wavenumbers are r²SCAN's. A free energy adds the ideal gas and three modes for each atom that comes or goes, and no other change in the film's vibrations or edges. To see whether the glass itself had relaxed, each full shell's form was undone, with any missing O put back in the best of up to 25 holes. A form one hop away wasn't, and may include such a gain. It's the end of one of the lowest few hops, and others may end lower. In, Ga and Zn count as bonded to O within 2.65, 2.35 and 2.5 Å, and to H within 2.45, 2.2 and 2.25. A bond to O is broken or made if it passes that by 0.15 Å on both sides. Coordinates are in Å from the O, the vacant site, the H or the middle of two H.", "film's_making": "The film is modelled by 8 cubic, periodic and stoichiometric cells of 174 atoms, with no surface and no hydrogen of their own. A learned potential cooled each from a melt, at 10 K/ps from 1,900 to 700 K, at no pressure. r²SCAN relaxed the cells to zero pressure, though a cube keeps a shear stress of about 1 GPa, and aged them: it put a vacancy (neutral, and +2) or a proton at each O, or a hydride beside each metal atom, relaxed, undid that and relaxed again, and kept any form that was over 0.04 eV lower with no O–O or metal–metal bond. A wider search can still find lower ones. A sputtered or ALD film isn't made so, and its structure may differ.", "known_errors": "At 34 sites r²SCAN's search was repeated with twice the effort and another seed. Of their 60 forms, 49 kept their energy within 0.05 eV. Seven came out lower, by up to 0.4 eV (about 30% of r²SCAN's gap), and four higher, by up to 0.75. Forms in five compositions were relaxed again in cells eight times as large, in r²SCAN at the lower cutoff and with no new search. Some bare vacancies then gave their electrons to the band, and fell by 0.4 to 1.5 eV (30% of r²SCAN's gap or more), so the small cell can hold forms that a film wouldn't. They were all three neutral ones whose filled level lay within 0.3 eV of the conduction edge, three of 13 from there to 0.7, and seven of nine at +1 within 0.6, but none of 13 deeper forms. With electrons kept at the defect, 39 levels moved by 0.05 eV (root mean square; 4% of that gap), and 81 formation energies by 0.06, but 20 others, in which more than five atoms move over 0.5 Å, by 0.18 (15%). At the same structures, 16 r²SCAN levels differed in VASP by 0.04 eV, and 40 formation energies by 0.07 (root mean squares; 3 and 5% of the gap). From each method's conduction edge, 29 levels lay on average 0.57 eV higher in r²SCAN than in the RPA with G₀W₀'s edge, and 0.40 higher in HSE06 (19 and 14% of G₀W₀'s gap). DD-PBE0's and HISS's differed from the RPA's by 2 and 5% of it (root mean squares), though their gaps are 17% wider. Those tests were made before the hydroxyl was searched at −1. With about twice the starts its energy stayed within 0.05 eV at 17 of 24 sites, fell at six, by up to 0.3 eV (about 25% of r²SCAN's gap), and rose at one, by 0.4. A site then also starts from the whole cell's other minima, which lowered about one in eight, by a median of 0.3 eV and up to 1.2. Others may be missed by as much. In cells eight times as large, 20 forms with two electrons trapped beside one H were relaxed again too. Five of the nine whose filled level lay over r²SCAN's conduction edge or within 0.3 eV of it gave them to the band, but none of 11 deeper ones. With their electrons kept, their levels moved by 0.05 eV (root mean square; 3% of r²SCAN's gap). With the hydroxyl, 13 r²SCAN levels differed in VASP by 0.02 eV (2% of the gap), and 11 lay on average 0.57 eV over the RPA's, HSE06's 0.36 over, DD-PBE0's 0.04 under and HISS's 0.06 over (19, 12, 1 and 2% of G₀W₀'s gap). The correction for images puts its whole charge at the H, which by a model of two point charges lowers its level by about 0.02 eV.", "lab_check": "We found no measured thermodynamic level or formation energy of this defect in an amorphous film, so those and their trends with composition are unchecked. r²SCAN and HSE06 make H a shallow donor in crystalline ZnO, In₂O₃ and β-Ga₂O₃, as H or muonium is observed to be, while DD-PBE0 and HISS put its (+1/−1) level 0.3 eV under β-Ga₂O₃'s conduction edge. In dense amorphous InGaZnO₄ each method makes the lowest H⁺ stabler than the lowest H⁻ up to the conduction edge, in all eight cells, and in HSE06 no neutral atom was stable at any of 58 sites, as measured carriers and muons imply. A hydroxyl beside two trapped electrons, which was searched after that check, is stabler than the cell's lowest H⁺ at the edge in one of them in DD-PBE0 and HISS, and in none in r²SCAN or HSE06. With no bar set, H⁻'s filled level there (at the 50 or so sites where it stood out from the valence band) was on average 27% shallower in HSE06 than a measured state that grows with H but may be OH's, and 3 to 6% deeper in HISS and DD-PBE0. Five of hydrogen's harmonic wavenumbers in crystalline ZnO and In₂O₃ were 5.3% from measured ones in r²SCAN (root mean square, with the stretches' anharmonicity taken out), which just misses our bar of 5%. HSE06's gap of amorphous InGaZnO₄ is 21% under measured ones, and DD-PBE0's and HISS's are 8 to 9% over.", "cell": {"atoms": "In24 Ga36 Zn12 O102", "side_Å": 13.13, "film's_density_g/cm³": 5.81}, "site": "cell 6, site 103, an O that was chosen at random, apart from its cell's others", "cell's_gap_eV": {"r²SCAN": 1.62, "HSE06": 2.73, "DD-PBE0": 3.75, "HISS": 3.71, "HSE06, relaxed": 2.79}, "calculated_static_permittivity_in_the_correction": 12.9, "charges": [{"charge": "+1", "starting_structures": "59, of which 11 went to another place or bonding", "hydrogen_is": "a hydroxyl", "hydrogen": [{"nearest_O_Å": 0.974, "next_O_Å": 2.01, "between_those_O_Å": 2.92, "nearest_O's_metals": "Ga at 1.91 Å (5 O), In at 2.37 Å (6 O)", "Bader_charge_e": 0.58}], "from_the_chosen_site_Å": 2.78, "film's_change": {"furthest_move": "O by 0.67 Å", "move_over_0.5_Å": "1 O", "bonds_broken": "1 Ga–O"}, "atoms_within_3.5_Å_xyz": "H 0.00 0.00 0.00; O -0.88 0.42 0.04; O 1.80 -0.52 0.75; O 1.06 0.80 -1.88; Ga -1.53 -0.24 1.71; Ga 2.45 0.04 -0.89; In -0.12 2.44 -0.93; O 0.03 -0.58 2.73; O -1.80 -2.09 0.69; O 1.28 2.57 0.63; In 1.72 0.89 2.27; Ga 0.09 -0.39 -2.96; In 0.98 -2.28 1.88; In -2.54 -1.60 -1.17; O 0.65 -2.06 -2.40; O -1.76 -0.46 -2.74; O -1.74 1.46 2.49", "H's_wavenumbers_cm⁻¹": [3561, 1081, 644], "formation_energy_eV": {"r²SCAN": -0.65, "HSE06": -0.44, "DD-PBE0": -0.02, "HISS": -0.1, "HSE06, relaxed": -0.4}, "of_which_the_images'_correction_in_r²SCAN_eV": 0.09}, {"charge": "0", "searched_without": "any start from the hydroxyl beside trapped electrons, which with one electron may be a form too, and the lowest", "starting_structures": "2, of which 2 gave electrons to the conduction band", "no_form": "r²SCAN found none here, and the hybrids weren't tried."}, {"charge": "−1", "searched_as": "H⁻ on metal", "starting_structures": "45, of which 6 went to another place or bonding and 6 gave electrons to the conduction band", "hydrogen_is": "H on metal", "hydrogen": [{"nearest_O_Å": 2.425, "its_metals": "Ga at 1.89 Å (4 O), Ga at 1.97 Å (4 O), In at 1.99 Å (5 O)", "Bader_charge_e": -0.51}], "from_the_chosen_site_Å": 1.99, "film's_change": {"furthest_move": "O by 0.48 Å", "bonds_made": "1 In–O"}, "atoms_within_3.5_Å_xyz": "H 0.00 0.00 0.00; Ga -1.85 0.17 -0.32; Ga 1.66 -0.71 0.78; In 0.76 1.44 -1.14; O 2.01 1.22 0.58; O -1.23 0.80 -1.97; O -1.80 1.25 1.19; O 0.44 -1.14 2.20; O -1.98 -1.60 0.16; Zn -0.52 0.52 2.45; O 1.17 -0.55 -2.24; O 1.10 -2.34 0.02; O -0.53 3.06 -0.61; In -0.79 -2.92 1.23; Ga 0.98 -2.64 -1.79", "H's_wavenumbers_cm⁻¹": [1241, 1157, 850], "highest_filled_Kohn–Sham_level_with_over_8%_on_H,_where_near_or_over_the_valence_edge_eV": {"r²SCAN": -1.59, "HSE06": -2.48, "DD-PBE0": -3.46, "HISS": -3.31, "HSE06, relaxed": -2.45}, "formation_energy_eV": {"r²SCAN": 1.04, "HSE06": 0.93, "DD-PBE0": 0.52, "HISS": 0.72, "HSE06, relaxed": 0.9}, "of_which_the_images'_correction_in_r²SCAN_eV": 0.1, "to_add_for_a_free_energy_eV": {"for its H, against 0.05 bar of H₂": {"100 °C": 0.32}}}, {"charge": "−1", "searched_as": "a hydroxyl beside two trapped electrons", "starting_structures": "102, of which 29 gave electrons to the conduction band, 10 went to another place or bonding and 2 trapped their charge elsewhere in the film", "hydrogen_is": "a hydroxyl", "hydrogen": [{"nearest_O_Å": 0.984, "next_O_Å": 1.78, "between_those_O_Å": 2.75, "nearest_O's_metals": "Zn at 1.99 Å (5 O), In at 2.12 Å (5 O)", "Bader_charge_e": 0.61}], "trapped_electrons": {"of_the_highest_filled_level": "In with 4 O has 34% (and gains 0.83 e)"}, "from_the_chosen_site_Å": 2.88, "film's_change": {"furthest_move": "In by 1.24 Å", "move_over_0.5_Å": "1 In, 4 O and 1 Zn", "bonds_broken": "2 In–O and 2 Zn–O", "bonds_made": "1 In–O and 2 Zn–O"}, "atoms_within_3.5_Å_xyz": "H 0.00 0.00 0.00; O -0.40 -0.58 0.69; O 0.50 1.38 -1.01; Zn -1.66 0.59 1.69; Ga -1.27 1.82 -1.42; O 0.24 -1.84 -1.91; In 0.97 -1.33 2.11; In 1.94 -0.15 -1.98; O -2.65 1.06 0.01; O -1.74 0.11 -2.37; Ga -1.55 -1.70 -1.98; O 1.91 -2.71 0.83", "H's_wavenumbers_cm⁻¹": [3322, 1059, 800], "trapped_electrons'_Kohn–Sham_level_eV": {"r²SCAN": 0.17, "HSE06": -0.16, "DD-PBE0": -0.94, "HISS": -0.39, "HSE06, relaxed": -0.56}, "formation_energy_eV": {"r²SCAN": 0.49, "HSE06": 0.37, "DD-PBE0": 0.05, "HISS": 0.37, "HSE06, relaxed": 0.26}, "of_which_the_images'_correction_in_r²SCAN_eV": 0.1, "relaxed_at_+1,_in_r²SCAN_at_the_lower_cutoff": {"over_the_form_given_at_+1_eV": 0.37, "film's_furthest_atom_from_its_first_place_Å": 0.85}}], "level_(+1/−1)_from_the_conduction_edge_eV": {"r²SCAN": 0.57, "HSE06": 0.4, "DD-PBE0": 0.03, "HISS": 0.23, "HSE06, relaxed": 0.33}, "that_level_with_each_form_at_−1_eV": {"searched as H⁻ on metal": {"r²SCAN": 0.84, "HSE06": 0.68, "DD-PBE0": 0.27, "HISS": 0.41, "HSE06, relaxed": 0.65}, "searched as a hydroxyl beside two trapped electrons": {"r²SCAN": 0.57, "HSE06": 0.4, "DD-PBE0": 0.03, "HISS": 0.23, "HSE06, relaxed": 0.33}}, "stable_charge_at_the_conduction_edge,_before_any_hop": {"r²SCAN": "+1", "HSE06": "+1", "DD-PBE0": "+1", "HISS": "+1", "HSE06, relaxed": "+1"}, "those_methods_agree_on_it": true, "notes": ["In the second form at −1, in r²SCAN and HSE06, the highest filled level lies over the conduction edge or within 0.3 eV of it, so in a larger cell the band may take its electrons."], "note_on_the_runs": "A run of rough relaxations has up to four, with the time of all and the steps of the longest.", "run_times": ["rough r²SCAN relaxations of a search, in our DFT code, 60 runs (174 to 175 atoms): 66 to 2,199 s each on 4 vCPUs (AMD EPYC, Intel Xeon).", "relaxations with a learned potential, and not DFT, 2 runs (175 atoms): 6 to 8 s each on one shared H100.", "r²SCAN relaxation and single point, in our DFT code, 4 runs (174 to 175 atoms): 164 to 589 s each on 8 vCPUs (AMD EPYC, Intel Xeon).", "single points in HSE06, DD-PBE0, HISS, with the search for lower states, in our DFT code, 3 runs (174 to 175 atoms): 44 to 79 s each on one H100.", "HSE06 relaxation and single point, in our DFT code, 3 runs (174 to 175 atoms): 24 to 30 s each on one H100.", "r²SCAN force constants by finite differences, in our DFT code, 3 runs (175 atoms): 348 to 636 s each on 8 vCPUs (AMD EPYC, Intel Xeon).", "the molecule H₂ in each method, in our DFT code (2 atoms): 59 s on one H200.", "single points in HSE06, DD-PBE0, HISS, with the search for lower states, in our DFT code (175 atoms): 977 s on 16 vCPUs (AMD EPYC).", "HSE06 relaxation and single point, in our DFT code (175 atoms): 559 s on 16 vCPUs (AMD EPYC).", "single points in r²SCAN, HSE06, DD-PBE0, HISS, with the search for lower states, in our DFT code (174 atoms): 141 s on one H100.", "single points in HSE06, with the search for lower states, in our DFT code (174 atoms): 43 s on one H100."]}